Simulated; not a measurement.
{"property": "XPS core-level shifts at a defect", "host": "zinc-blende GaP", "formula": "GaP", "space_group": "F-43m", "defect": "O on a site of P next to a vacancy of Ga", "symbol": "O_P–v_Ga(-2)", "charge": -2, "series": ["Core-level shifts of O in zinc-blende GaP", "Core-level shifts of the host's atoms around a guest on a site of P next to a vacancy of Ga in zinc-blende GaP"], "method": "Every value is calculated by DFT, and not measured, in the plane-wave PAW program VASP 6.6.1. The cell has 216 sites, on a lattice from r²SCAN in our DFT code, with one mean-value k-point, a cutoff of 410 eV, a finer grid for the density than usual and the PAW files Ga_GW, O and P_GW. The Ga that gets a hole has Ga_d_GW instead, whose d shell is in the valence, both with the hole and without, but not in the relaxation or the table of atoms. The start is the lowest state of this charge in an earlier search of many sites, shapes and spins, in r²SCAN and HSE06. Its relaxation is in the meta-GGA r²SCAN, as a closed shell. That state's bonds, charges and core levels are used to choose at most three atoms, within 5.5 Å of the defect. On that structure, r²SCAN, the screened hybrid HSE06 and the GGA PBEsol give each one's binding energy as the difference of two total energies (ΔSCF), without and with a whole core hole. Its electron leaves the cell, the valence electrons relax, and the atoms and the other core electrons are held. The hole has no spin, and there is no spin–orbit coupling. Such an energy holds a constant of the PAW file, so only its shift is given, from a reference in the same supercell. Our own code aligns each cell with the perfect one by its far atoms' core levels, and takes out the potential of a charged defect's images, as Kumagai and Oba's point charges (Phys. Rev. B 89, 195205) in the crystal's calculated static permittivity. Bader charges are from critic2, with the smooth valence density summed in the whole density's basins, so they can differ from all-electron ones. The warm-ups start from neutral atoms' density, which in a charged cell draws a harmless warning from VASP's mixer (BRMIX).", "definitions": "A positive shift is to a higher binding energy. It's that between two peaks of one sample, with one Fermi level, in the limit of few defects. A defect that moves the Fermi level also moves all the peaks together, which isn't counted. A charged defect's own potential is counted, with no screening by free carriers or by a nearby defect of the other sign. The initial-state part is from the Kohn–Sham core level in the ground state, and the screening part is the rest, which is negative where the electrons screen the hole better than at the reference. The final state is the one that an SCF with a closed shell reached, and there are no satellites, widths or intensities. Few atoms lie beside a dilute defect, so a shift doesn't show that its peak could be seen. A small v is a vacancy.", "lab_check": "This method missed its lab check, whose mark was a mean miss of 25%. On 36 shifts of a host's atom with one or two known bonds changed, r²SCAN's mean miss was 0.63 eV, or 56% of the measured shifts' mean size (59% in HSE06 and 52% in PBEsol). Of the 34 that were measured at 0.3 eV or more, it gave 33 the right sign and 1 almost no shift, but it gave the smaller shift of Si–H in silicon the wrong sign. All are lines of O, C, Si, Ge or As, so no metal's line was checked, and none was measured at a lone defect in a bulk crystal. They are of the same bond at a surface, at an interface or in a film, where its strain, screening and charge differ. Our shift was too large in 13 of the 14 where our defect was charged (mostly O–H), and too small in 15 of the 22 where it was neutral. On 6 shifts between two forms of a guest, mostly in heavily doped or implanted samples, r²SCAN's mean miss was 2.55 eV (89%), with every sign right. Most of that miss is from two shifts in SiO₂ between forms of opposite charge, which it made about 2.5 times too large.", "known_error": "In our tests in r²SCAN, a cell about twice as large moved 35 shifts at 16 charged defects by a mean 0.02 eV (1.5% of their mean size) and at most 0.08, and 12 shifts at 6 neutral ones by a mean 0.04 eV (6%) and at most 0.15, at a deep defect in silicon. A cutoff of 600 eV with harder PAW files for the light elements moved 20 shifts by a mean 0.01 eV (0.7%). Like atoms' core levels in the perfect cells differ by up to 0.04 eV, and mostly by under 0.01, so a shift of under 0.1 eV means little. Searching 61 defects again, with three times the random moves, found a lower state at 7 of their 183 stable charges (4%).", "notes": ["With one k-point, atoms that should be alike beside a deep defect in silicon can differ in their places and shifts, and the most shifted of them is the one given. This host has shown the same error.", "r²SCAN gives the Ga with one O at GaAs's neutral interstitial O a 2p shift of −0.21 eV, but the 3d shifts measured at oxidised GaAs have the other sign, at +0.45 and +1.0 eV (Landgren 1984, 10.1116/1.582823). That isn't in the lab check's score, as the number of O on those Ga is unsure.", "In our tests on a few gas molecules, the frozen core of this PAW file for P made P 2p shifts about 8% larger than all-electron ΔSCF's in PySCF."], "lines": [{"line": "O 1s", "atom": "O1", "which": "the defect's own O", "neighbours_in_r²SCAN": "3 Ga at 1.99 Å", "Bader_charge_in_r²SCAN_e": -1.16, "against": "the line of O_P(+1) in the same crystal", "shift_eV": {"r²SCAN": -0.81, "HSE06": -0.82, "PBEsol": -0.77}, "agreement_between_methods": "The three methods agree on the sign. They span 0.05 eV, or 6% of their mean size.", "parts_in_r²SCAN_eV": {"initial_state": -0.99, "screening": 0.18}, "alignment_and_images_included_in_r²SCAN_eV": -0.67, "reference_sites_in_r²SCAN": [{"neighbours": "3 Ga at 2.02 to 2.03 Å", "Bader_charge_e": -1.18}]}, {"line": "Ga 2p", "atom": "Ga3", "which": "the Ga whose bonds the defect changes most, or one of several such, which is on or near a site of its own, 2.0 Å from the nearest part of the defect", "neighbours_in_r²SCAN": "1 O at 1.99 Å and 3 P at 2.38 to 2.40 Å", "Bader_charge_in_r²SCAN_e": 1.03, "against": "the line of Ga in the perfect crystal", "shift_eV": {"r²SCAN": -0.05, "HSE06": -0.03, "PBEsol": -0.09}, "agreement_between_methods": "The three methods agree that it's within 0.1 eV of zero. They span 0.06 eV.", "parts_in_r²SCAN_eV": {"initial_state": -0.27, "screening": 0.22}, "alignment_and_images_included_in_r²SCAN_eV": -0.49, "reference_sites_in_r²SCAN": [{"neighbours": "4 P at 2.36 Å", "Bader_charge_e": 0.8}]}, {"line": "P 2p", "atom": "P6", "which": "the P whose bonds the defect changes most, or one of several such, which is on or near a site of its own, 2.1 Å from the nearest part of the defect", "neighbours_in_r²SCAN": "3 Ga at 2.31 to 2.32 Å", "Bader_charge_in_r²SCAN_e": -0.69, "against": "the line of P in the perfect crystal", "shift_eV": {"r²SCAN": -1.42, "HSE06": -1.44, "PBEsol": -1.3}, "agreement_between_methods": "The three methods agree on the sign. They span 0.14 eV, or 10% of their mean size.", "parts_in_r²SCAN_eV": {"initial_state": -1.42, "screening": 0.0}, "alignment_and_images_included_in_r²SCAN_eV": -0.49, "reference_sites_in_r²SCAN": [{"neighbours": "4 Ga at 2.36 Å", "Bader_charge_e": -0.8}]}], "structure_in_r²SCAN": {"shape": "One O lies 0.54 Å from a 4-fold site of P, with 3 Ga at 1.99 Å. A 4-fold site of Ga is empty, 2.90 Å from the O.", "largest_force_eV_per_Å": 0.03, "triplet_above_the_closed_shell_at_this_structure_and_k_point_eV": 1.66, "references": {"O_P(+1)": "One O lies 0.39 Å from a 4-fold site of P, with 3 Ga at 2.02 to 2.03 Å."}, "primitive_cell_Å": ["2.7260 -2.7260 0.0000", "-2.7260 0.0000 -2.7260", "2.7260 2.7260 0.0000"], "supercell_matrix": [[-3, -6, -3], [-3, 0, 3], [-3, 0, -3]], "nearest_image_Å": 16.4}, "run_times": ["r²SCAN relaxation in VASP, with core levels and a triplet's single point, 2 runs (215 to 216 atoms): 1,834 to 2,213 s each on 16 vCPUs (AMD EPYC).", "r²SCAN relaxation of the perfect cell in VASP, with core levels (216 atoms): 505 s on 16 vCPUs (AMD EPYC).", "r²SCAN single point in VASP, and its Bader charges in critic2, 3 runs (215 to 216 atoms): 823 to 1,192 s each on 16 vCPUs (AMD EPYC, Intel Xeon).", "r²SCAN single points without a core hole and with each, in VASP, from a semilocal warm-up, 5 runs (215 to 216 atoms): 912 to 2,831 s each on 16 vCPUs (AMD EPYC, Intel Xeon).", "HSE06 single point without a core hole, in VASP, from a semilocal warm-up, 5 runs (215 to 216 atoms): 2,041 to 2,753 s each on 16 vCPUs (AMD EPYC, Intel Xeon).", "HSE06 single point with a core hole, in VASP, from a semilocal warm-up, 6 runs (215 to 216 atoms): 1,243 to 2,765 s each on 16 vCPUs (AMD EPYC, Intel Xeon).", "PBEsol single points without a core hole and with each, in VASP, from a semilocal warm-up, 5 runs (215 to 216 atoms): 366 to 1,328 s each on 16 vCPUs (AMD EPYC, Intel Xeon).", "PBEsol single point without a core hole, in VASP, from a semilocal warm-up (216 atoms): 176 s on 16 vCPUs (Intel Xeon)."]}